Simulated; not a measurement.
{"title": "A matched pair for the selective deposition of Mo: MoCl₅, with ethanedithiol as the inhibitor, on TiN(100) and on Al₂O₃", "precursor": "MoCl₅ [molybdenum pentachloride]", "inhibitor": "ethanedithiol [1,2-ethanedithiol]", "series": ["Selective deposition: MoCl₅ [molybdenum pentachloride], after each inhibitor, on two surfaces. The first is bare TiN(100), and the second is amorphous Al₂O₃ with 7.2 OH per nm²"], "method": "Plane-wave PAW DFT, on periodic slabs. Learned potentials quenched any glass and proposed the poses and paths, and r²SCAN+rVV10 refined the lowest, so it gives the structures, bond lengths and charges. The other functionals' energies are single points on those structures, with hybrids only where the slab has a gap. A lower pose or path may exist, and only a few sorts of first reaction were searched. On a layer those were up to three sorts at what is left of the surface, and one attack on the inhibitor.", "known_errors": "Such calculations failed our test of whether they predict a measured selectivity. A kinetic rule, which we fixed beforehand, turned their energies into a call of growth on one surface, on the other, or with no selectivity. It was right for 22 of 50 published cases (44%), where always saying “no selectivity” is right for 25. Of the 25 selective cases it got 6 and had 3 backwards, and it called 9 of the other 25 selective. Where all the functionals agreed it was right for 19 of 38. On 24 further cases it got 11, as does that same guess. This tests the slabs, the energies and that rule together, and says nothing of any one energy's accuracy. The simpler comparisons of rates that are given here weren't tested themselves, and neither they nor the methods' agreement should be read as a forecast of whether or where a film grows. Each surface is one small, ideal patch, which is taken to stay as it is. A rate is that of the most reactive site that was found, however scarce, so a face with few such sites can seem as reactive as one with many. Steps, grain boundaries, dirt, later reactions, the precursor's decomposition in the gas and the growth of nuclei are left out, so a ratio of first steps' rates isn't a film's selectivity. This method's transition states missed our check against measurements: r²SCAN+rVV10 put 18 of 19, mostly of small molecules on silicon and metals, lower against the gas than experiments do, and was off by 0.38 eV on average (76% of their mean size, or 3.7 decades in a rate at 250 °C), and rev-vdW-DF2 by 0.30 eV (59%). A second check judged r²SCAN+rVV10's mean errors by pass marks that we fixed beforehand. Its measurements are mostly of small molecules, and its desorptions mostly of weakly bound ones, near 200 K. The 55 free-energy barriers to desorption from metals were 22% off, mostly too high, which passes, but is no better than guessing one value for all (rev-vdW-DF2 was 30% off, mostly too low, and misses). Without Au and Ag r²SCAN+rVV10's error is 32%, which would miss. The 31 on bare oxides and graphite were 18% off, which passes (rev-vdW-DF2 was 29% off, and misses). The 20 prefactors of desorption were 1.5 decades off, mostly too high, which only just passes, but is no better than guessing one value for all. The 16 free-energy barriers to a first reaction on metals were 26% off, mostly too low, which misses (rev-vdW-DF2 was 26% off, mostly too low, and misses). The 14 free-energy barriers to a layer's decomposition on metals were 51% off, mostly too high, which misses, and is no better than guessing one value for all (rev-vdW-DF2 was 50% off, and misses). The worst was four times too high, in a perfect layer that left its fragments no free site, and 3 more layers gave no value. The 10 chances that a precursor reacts at a collision were 4.2 decades off, too high in 8, which misses, and is no better than guessing one value for all (rev-vdW-DF2 was 4.0 decades off, too high in 8, and misses). About half of those references are our estimates from the dose that saturates a face, whereas the calculation is for its best site. The 12 chances that H₂ or CH₄ reacts at a collision with a metal were 1.6 decades off, too high in 12, which passes (rev-vdW-DF2 was 1.0 decades off, too high in 10, and passes). The 43 full layers' densities were 27% off, which misses. On metals the outcome was right for 42 of 43 molecules that react on heating, and 18 of 27 that leave whole, which misses. Another 5 of its slowest cases hadn't ended. No rate was checked for a precursor of Mo, Ru or Hf, on a native oxide, or for any precursor on a layer. The Al₂O₃ slab isn't in its lowest form. The values here count from the slab as it was prepared, unless they say otherwise.", "definitions": "Energies are electronic ones, in eV, with no zero-point term. A binding energy, a top and a reaction energy count from the surface and the molecule apart, and are negative where they lie lower. A reaction's top is its highest saddle, or what stands in for one, and its products may lie higher still. Its barrier is that top above the whole molecule's bound state, as it's given. No barrier was searched between that state and the gas or a path's start, so the desorption barrier is taken as the binding's size. A reaction's values are those of the site where its path was followed, and its product may lie lower at another. A table of the fastest reaction's rates takes each method's own fastest at each temperature. But on a layer each reaction's way in from the gas was followed too, and gives the top where it's the harder step. A layer's loss counts from the intact layer, with any co-reactant apart. It's that of one of the better-held molecules, so a weaker one may go sooner, and the last ones later. A method that has no value for it is given r²SCAN+rVV10's in the fates. Those and the uptakes are a freshly dosed layer's, before any co-reactant. A star marks what is bound to the surface, and ·H a molecule or ligand that has taken up a hydrogen.", "rates": {"about": "Rates are by transition-state theory, from each named method's energies on r²SCAN+rVV10's structures, with a value for each temperature. The spread is the range of the methods' logarithms. rev-vdW-DF2 and optB88-vdW are close kin, so their agreement shows little. Gases are ideal, with their translation, rigid rotation, symmetry number and spin. Calculated vibrations are r²SCAN+rVV10's harmonic ones, of the whole molecule and of the surface's light atoms that it engages. A small imaginary one counts as real, and any under 50 cm⁻¹ is raised to that. Vibrations from the clean face are r²SCAN+rVV10's harmonic ones for the same sort of state without the inhibitor, so they leave out any entropy that crowding takes. Estimated vibrations come from a rule of ours, which turns a gas's rigid motions into soft vibrations and is fitted to calculated ones, so their prefactors are only typical ones. On 919 calculated states, most of them outside that fit, it misses the free energy's thermal part by 12% on average (about 13-fold in a rate at 280 °C), and by far more with bulky ligands, so it's shifted to match a like calculated state where there is one. Every site is taken to cover 0.2 nm², to match the calculated one, to ignore its neighbours and to trap each molecule that strikes it while it's empty. Desorption follows from that by detailed balance. “At once” marks a constant over kT/h, about 10¹³ s⁻¹, where this theory fails and no spread is given. A reaction's rate is how fast an unreacted site is converted for good, if that were its only reaction. A product can fall back until its by-product leaves, or until a further step uses it up, which is assumed to take a second. Only the time that a site spends unreacted is counted, unless a reaction's note says otherwise, so a rate can exceed that step's. A layer's group that leaves as a molecule counts as lost only once it's in the gas. An H atom that splits off an arriving molecule on a metal is assumed not to return. The rate includes the wait for a molecule, so it can't exceed the collisions, and methods that all reach that limit may still differ on the barrier. Tunnelling, other conformers and a weakly bound molecule's free gliding are left out, so the spread isn't the whole error. These are single steps on an ideal face, and not rates of growth.", "celsius": [250, 400, 550], "pressures_Pa": {"precursor": 10, "inhibitor": 100}}, "surfaces": {"TiN(100)": {"is": "bare TiN(100)", "work_function_eV": {"r²SCAN+rVV10": 2.79}}, "Al₂O₃": {"is": "amorphous Al₂O₃ with 7.2 OH per nm²", "note": "This is one patch of 1.1 nm² of one glass, whose sites differ from each other and from other patches'.", "its_form_here": "These are the values of another form of the surface, 0.15 eV below the prepared one in r²SCAN+rVV10, to which it relaxed once a molecule was taken off.", "slab's_band_edges_from_the_vacuum_eV": {"r²SCAN+rVV10": {"highest_filled": -6.02, "lowest_empty": -1.62}, "HSE06-D3(BJ)": {"highest_filled": -6.81, "lowest_empty": -1.44}}}}, "precursor_on_the_clean_surfaces": {"TiN(100)": {"cell": "1.16 nm², 104 atoms before the gas, 3×3 k-points and 510 eV", "whole_molecule": {"held_by": "4 bonds between its Cl and the face's Ti and 1 bond between its Mo and the face's N", "shortest_distances_Å": {"its Cl to the face's Ti": 2.42, "its Mo to the face's N": 2.23}, "its_most_stretched_bond": "Mo–Cl, by 10%", "bader_charge_of_the_bound_molecule_e": -1.43, "binding_energy_eV": {"r²SCAN+rVV10": -6.57, "rev-vdW-DF2": -5.69, "optB88-vdW": -5.89, "spread": "0.88 eV (13%)"}, "vibrations": "calculated", "desorption": {"log10_prefactor_per_second_at_400_C": 18.9, "log10_rate_constant_per_second": {"r²SCAN+rVV10": [-43.1, -29.3, -20.5], "rev-vdW-DF2": [-34.6, -22.7, -15.1], "optB88-vdW": [-36.6, -24.2, -16.4], "spread": [8.5, 6.6, 5.4]}}}, "fastest_reaction_by_r²SCAN+rVV10_at_400_C": {"equation": "MoCl₅ → MoCl₄* + Cl*", "doubts": ["Some of these results are doubtful; see the notes after them."], "sort": "scission of its Mo–Cl bond", "lengths_at_its_top_Å": {"Mo–Cl, parting": 3.46}, "bader_charge_of_the_gas's_atoms_at_its_end_e": -1.78, "reaction_energy_eV": {"r²SCAN+rVV10": -6.79, "rev-vdW-DF2": -5.97, "optB88-vdW": -6.19, "spread": "0.82 eV (12%)"}, "vibrations": "calculated", "log10_prefactor_per_second_at_400_C": 12.8, "notes_on_the_results": {"doubts": ["By r²SCAN+rVV10 at 400 °C its product mostly falls back, so its rate rests on the assumed further step, and would be higher if that is quicker."]}}}}, "inhibitor_on_the_clean_surfaces": {"TiN(100)": {"cell": "1.16 nm², 104 atoms before the gas, 3×3 k-points and 510 eV", "doubts": ["Some of these results are doubtful; see the notes after them."], "whole_molecule": {"held_by": "2 bonds between its S and the face's Ti", "shortest_distances_Å": {"its S to the face's Ti": 2.69}, "bader_charge_of_the_bound_molecule_e": -0.04, "binding_energy_eV": {"r²SCAN+rVV10": -1.22, "rev-vdW-DF2": -1.1, "optB88-vdW": -1.21, "spread": "0.12 eV (10%)"}, "vibrations": "calculated", "desorption": {"log10_prefactor_per_second_at_400_C": 17.0, "log10_rate_constant_per_second": {"r²SCAN+rVV10": [6.5, 8.9, 10.4], "rev-vdW-DF2": [7.7, 9.8, 11.1], "optB88-vdW": [6.7, 9.0, 10.4], "spread": [1.2, 0.9, 0.7]}}}, "fastest_reaction_by_r²SCAN+rVV10_at_400_C": {"equation": "ethanedithiol → C₂H₅S₂* + H*, by S–H scission, with the H going to the face's N", "doubts": ["Some of these results are doubtful; see the notes after them."], "sort": "scission of its S–H bond at the face's N", "lengths_at_its_top_Å": {"S–H, parting": 1.53, "H–N, forming": 1.51}, "bader_charge_of_the_gas's_atoms_at_its_end_e": -0.27, "reaction_energy_eV": {"r²SCAN+rVV10": -1.53, "rev-vdW-DF2": -1.29, "optB88-vdW": -1.39, "spread": "0.24 eV (16%)"}, "vibrations": "calculated", "log10_prefactor_per_second_at_400_C": 12.5, "notes_on_the_results": {"doubts": ["By r²SCAN+rVV10 at 400 °C its H could return within a second, so its rate holds only if that H is carried off."]}}, "other_reactions": [{"equation": "ethanedithiol → C₂H₅S₂* + H*, by S–H scission, on the face's metal atoms", "r²SCAN+rVV10": {"reaction_energy_eV": -1.7}}], "notes_on_the_results": {"doubts": ["The program warned of the electronic state or energy of the bound molecule (density in vacuum)."]}}, "Al₂O₃": {"cell": "1.11 nm², 111 atoms before the gas, 1×1 k-points and 540 eV", "whole_molecule": {"held_by": "1 bond between its S and the face's Al and 1 hydrogen bond between its H and the face's O", "shortest_distances_Å": {"its S to the face's Al": 2.54, "its H to the face's O": 1.81}, "bader_charge_of_the_bound_molecule_e": -0.01, "binding_energy_eV": {"r²SCAN+rVV10": -1.06, "rev-vdW-DF2": -0.99, "optB88-vdW": -1.11, "HSE06-D3(BJ)": -1.11, "ωB97M-V": -0.97, "spread": "0.14 eV (13%)"}, "vibrations": "calculated", "desorption": {"log10_prefactor_per_second_at_400_C": 17.8, "log10_rate_constant_per_second": {"r²SCAN+rVV10": [8.9, 10.9, 12.1], "rev-vdW-DF2": [9.5, 11.4, 12.5], "optB88-vdW": [8.4, 10.5, 11.8], "HSE06-D3(BJ)": [8.3, 10.5, 11.8], "ωB97M-V": [9.7, 11.5, 12.7], "spread": [1.4, 1.0, 0.9]}}}, "fastest_reaction_by_r²SCAN+rVV10_at_400_C": {"equation": "OH* + ethanedithiol → C₂H₅S₂* + H₂O", "sort": "condensation of its S–H with the face's O–H group", "lengths_at_its_top_Å": {"H–O, forming": 1.05, "Al–S, forming": 2.9}, "reaction_energy_with_the_by_product_in_the_gas_eV": {"r²SCAN+rVV10": -0.2, "rev-vdW-DF2": -0.15, "optB88-vdW": -0.22, "HSE06-D3(BJ)": -0.39, "ωB97M-V": -0.22, "spread": "0.24 eV (120%)"}, "desorption_barrier_of_the_by_product_eV": {"r²SCAN+rVV10": 0.61, "rev-vdW-DF2": 0.52, "optB88-vdW": 0.55, "HSE06-D3(BJ)": 0.48, "ωB97M-V": 0.54, "spread": "0.13 eV (21%)"}, "vibrations": "calculated", "log10_prefactor_per_second_at_400_C": 11.4}, "other_reactions": [{"equation": "ethanedithiol → C₂H₅S₂* + H*, by S–H scission", "r²SCAN+rVV10": {"reaction_energy_eV": -0.82}, "notes_on_the_results": {"doubts": ["At 400 °C its product mostly falls back."]}}]}}, "inhibitor_layers": {"TiN(100)": {"form": "a layer of C₂H₅S₂ from ethanedithiol, held by S–Ti bonds (ethanedithiol → C₂H₅S₂* + ½ H₂)", "doubts": ["Some of these results are doubtful; see the notes after them."], "molecules_in_the_cell": 6, "molecules_per_nm2": 3.4, "height_Å": 4.5, "bonds_to_the_face": {"S–Ti": {"for_each_molecule": 2.0, "mean_Å": 2.58}}, "share_of_the_face_hidden_from_above": 0.92, "widest_opening_from_above_Å": 1.5, "widest_opening_with_one_missing_Å": 4.2, "energy_of_adding_the_first_eV": {"r²SCAN+rVV10": -2.02, "rev-vdW-DF2": -1.77}, "loss_by_heat": {"equation": "C₂H₅S₂* → C₂H₄ + HS* + S*", "doubts": ["Some of these results are doubtful; see the notes after them."], "reaction_energy_eV": {"r²SCAN+rVV10": 0.33, "rev-vdW-DF2": 0.44, "optB88-vdW": 0.28, "spread": "0.16 eV (48%)"}, "vibrations": "calculated and estimated", "log10_rate_of_crossing_its_top_per_molecule_per_second": {"r²SCAN+rVV10": [-0.4, 2.9, 5.1], "rev-vdW-DF2": [0.3, 3.5, 5.5], "optB88-vdW": [1.2, 4.2, 6.1], "spread": [1.6, 1.0]}, "notes_on_the_results": {"doubts": ["By r²SCAN+rVV10 at 400 °C its product mostly falls back, so its rate of crossing is an upper limit on its decomposing by this path.", "Bonds other than its own changed too, and the energies include that.", "In C₂H₅S₂* → C₂H₄ + HS* + S* nothing was followed to the gas. Its products lie where the path ended, which may be far above their lowest places. So the molecule may decompose nearly as fast as it crosses that top.", "Its molecules also rest on the face by a fully bonded N, O or S. Scissions at that atom weren't searched, so the layer may go far sooner than this."]}}, "notes_on_the_results": {"doubts": ["The program warned of the cell with 7 molecules (density in vacuum)."]}}, "Al₂O₃": {"form": "a layer of C₂H₅S₂ from ethanedithiol, held by S–Al bonds, in place of some of the face's OH (ethanedithiol + OH* → C₂H₅S₂* + H₂O)", "molecules_in_the_cell": 3, "molecules_per_nm2": 2.7, "height_Å": 2.6, "bonds_to_the_face": {"S–Al": {"mean_Å": 2.36}}, "share_of_the_face_hidden_from_above": 0.72, "widest_opening_from_above_Å": 2.7, "widest_opening_with_one_missing_Å": 3.9, "face's_protons_left_in_the_cell": {"O–H": 5}, "energy_of_adding_the_first_eV": {"r²SCAN+rVV10": -0.2, "rev-vdW-DF2": -0.15, "optB88-vdW": -0.22, "HSE06-D3(BJ)": -0.39, "ωB97M-V": -0.22, "spread": "0.24 eV (120%)"}, "loss_by_heat": {"equation": "C₂H₅S₂* + H* → ethanedithiol", "doubts": ["Some of these results are doubtful; see the notes after them."], "reaction_energy_with_the_by_product_in_the_gas_eV": {"r²SCAN+rVV10": 1.18, "rev-vdW-DF2": 1.01, "optB88-vdW": 1.18, "HSE06-D3(BJ)": 1.37, "ωB97M-V": 1.26, "spread": "0.36 eV (31%)"}, "vibrations": "calculated", "log10_rate_per_molecule_per_second": {"r²SCAN+rVV10": [7.9, 10.0, 11.2], "rev-vdW-DF2": [8.6, 10.6, 11.7], "optB88-vdW": [6.5, 8.9, 10.4], "HSE06-D3(BJ)": [6.6, 9.0, 10.5], "ωB97M-V": [7.3, 9.5, 10.7], "spread": [2.1, 1.7]}, "notes_on_the_results": {"doubts": ["The layer is crowded, in that its weakest molecule gains up to 0.3 eV less than a lone one in r²SCAN+rVV10. Any one molecule's loss can relieve that, so a fast loss may only thin the layer."]}}, "notes_on_the_results": {"doubts": ["At 200 °C, with the inhibitor at 100 Pa and what it gives off at 0.1 Pa, this layer's free energy is up to 0.3 eV a cell above that of a layer of 2 molecules, by r²SCAN+rVV10 and a lone molecule's thermal terms. So it would fill only with more of the inhibitor, or less of that gas."]}}}, "precursor_on_a_full_layer": {"TiN(100)": {"note": "These take the layer as given, though r²SCAN+rVV10 doesn't show it to stay at 400 or 550 °C.", "cell": "1.78 nm², with 214 atoms in the slab and its layer, 2×2 k-points and a cutoff of 510 eV", "doubts": ["Some of these results are doubtful; see the notes after them."], "whole_molecule": {"held_by": "the charge that it has traded with the surface, with no bond or hydrogen bond, going by distances", "shortest_distances_Å": {"its Cl to an inhibitor's H": 2.65}, "height_of_its_Mo_above_the_undisturbed_layer's_highest_heavy_atom_Å": 2.7, "bader_charge_of_the_bound_molecule_e": -0.87, "binding_energy_eV": {"r²SCAN+rVV10": -1.98, "rev-vdW-DF2": -1.49, "optB88-vdW": -1.74, "spread": "0.49 eV (25%)"}, "vibrations": "estimated", "desorption": {"log10_prefactor_per_second_at_400_C": 16.8, "log10_rate_constant_per_second": {"r²SCAN+rVV10": [-0.8, 3.1, 5.6], "rev-vdW-DF2": [3.9, 6.8, 8.6], "optB88-vdW": [1.4, 4.9, 7.1], "spread": [4.7, 3.7, 3.0]}}}, "other_reactions": [{"equation": "[C₂H₅S₂]* + MoCl₅ → Cl* + [C₂H₅S₂]MoCl₄*, where the inhibitor's group is in square brackets", "notes_on_the_results": {"doubts": ["At 400 °C its product mostly falls back.", "The search met a form of the layer that lies 0.44 eV below the one that it was given, and its energies count from that."]}}], "notes_on_the_results": {"doubts": ["The whole precursor binds more strongly once it has entered between the inhibitors, which is listed as a reaction.", "The bound precursor is partly or wholly an ion, with no bond to the face or the layer. Such ions repel, so this binding holds only for about one to a cell, and doesn't show that they would fill the sites. No hybrid checked that transfer of charge, which semilocal functionals tend to overstate.", "The search met a form of the layer that lies 0.44 eV below the one that it was given, and its energies count from that."]}}, "Al₂O₃": {"note": "These take the layer as given, though r²SCAN+rVV10 doesn't show it to stay at 250 or 400 or 550 °C.", "cell": "1.11 nm², with 132 atoms in the slab and its layer, 1×1 k-points and a cutoff of 540 eV", "whole_molecule": {"held_by": "bonding of its Mo to an inhibitor's S", "shortest_distances_Å": {"its Mo to an inhibitor's S": 2.53}, "height_of_its_Mo_above_the_undisturbed_layer's_highest_heavy_atom_Å": 0.3, "bader_charge_of_the_bound_molecule_e": -0.34, "binding_energy_eV": {"r²SCAN+rVV10": -1.34, "rev-vdW-DF2": -1.24, "optB88-vdW": -1.46, "HSE06-D3(BJ)": -1.49, "spread": "0.25 eV (19%)"}, "vibrations": "estimated", "desorption": {"log10_prefactor_per_second_at_400_C": 18.2, "log10_rate_constant_per_second": {"r²SCAN+rVV10": [6.3, 9.0, 10.6], "rev-vdW-DF2": [7.2, 9.7, 11.2], "optB88-vdW": [5.1, 8.1, 9.9], "HSE06-D3(BJ)": [4.8, 7.8, 9.7], "spread": [2.4, 1.5]}}}, "other_reactions": [{"equation": "O–H* + MoCl₅ → O–MoCl₄* + HCl", "doubts": ["Some of these results are doubtful; see the notes after them."], "r²SCAN+rVV10": {"reaction_energy_with_the_by_product_in_the_gas_eV": -0.28}, "notes_on_the_results": {"doubts": ["Its saddle wasn't followed down to the reactants and the products.", "Other bonds changed too, or an inhibitor was pushed up, and the energies include that."]}}], "notes_on_the_results": {"doubts": ["The search met a form of the layer that lies 0.17 eV below the one that it was given, and its energies count from that."]}}}, "precursor_on_a_layer_with_one_molecule_missing": {"TiN(100)": {"note": "These take the layer as given, though r²SCAN+rVV10 doesn't show it to stay at 400 or 550 °C.", "cell": "1.78 nm², with 205 atoms in the slab and its layer, 2×2 k-points and a cutoff of 510 eV", "not_searched": ["The products of scission of its Mo–Cl bond didn't keep their bonds as DFT relaxed them."], "whole_molecule": {"held_by": "bonding of its Mo to an inhibitor's S and bonding of its Cl to the face's Ti", "shortest_distances_Å": {"its Cl to the face's Ti": 2.47, "its Mo to an inhibitor's S": 2.51}, "height_of_its_Mo_above_the_undisturbed_layer's_highest_heavy_atom_Å": 0.3, "bader_charge_of_the_bound_molecule_e": -1.38, "binding_energy_eV": {"r²SCAN+rVV10": -4.04, "rev-vdW-DF2": -3.18, "optB88-vdW": -3.51, "spread": "0.86 eV (21%)"}, "vibrations": "estimated", "desorption": {"log10_prefactor_per_second_at_400_C": 19.3, "log10_rate_constant_per_second": {"r²SCAN+rVV10": [-18.9, -10.4, -5.0], "rev-vdW-DF2": [-10.6, -3.9, 0.3], "optB88-vdW": [-13.7, -6.3, -1.7], "spread": [8.3, 6.5, 5.3]}}}, "fastest_reaction_by_r²SCAN+rVV10_at_400_C": {"equation": "[C₂H₅S₂]* + MoCl₅ → Cl* + [C₂H₅S₂]MoCl₄*, where the inhibitor's group is in square brackets", "doubts": ["Some of these results are doubtful; see the notes after them."], "sort": "an attack at the S that anchors the inhibitor, with a ligand going to the face's Ti", "vibrations": "estimated", "notes_on_the_results": {"doubts": ["A constrained structure stands in for its transition state, so its rate is rough. By r²SCAN+rVV10 at 400 °C its product mostly falls back, so its rate rests on the assumed further step, and would be higher if that is quicker.", "No top was located before its product, and none is given. A constrained structure beyond that product stands in for one in its rates, which would be about the same without it.", "The search met a form of the layer that lies 0.24 eV below the one that it was given, and its energies count from that.", "Other bonds changed too, or an inhibitor was pushed up, and the energies include that."]}}, "notes_on_the_results": {"doubts": ["The search met a form of the layer that lies 0.24 eV below the one that it was given, and its energies count from that."]}}}, "comparison": {"about": "These are calculated steps on ideal slabs, and no forecast of whether or where a film grows, even where the methods agree. A rule that we built on such steps called 22 of 50 published cases of selective deposition rightly (44%), where always saying “no selectivity” gets 25. What follows comes from the same states as the rates above. The precursor's uptake is how often an empty site gains it for at least a second. Where the bound molecule stays that long, every collision is assumed to count, less any that a calculated saddle before that state turns back. Otherwise it's the collisions times the chance of its likeliest reaction that leaves its central atom there. It has a range where a product can fall back or carry that atom off, or where the whole molecule, if it ignored its neighbours, would fill most sites but leaves within a second, as the further step that uses that state up takes a second or no time. Where r²SCAN+rVV10 has a by-product leave within that second, its calculated exit is the further step, and gives no range. By our own criterion the inhibitor stays where a lone molecule takes the layer's form within 100 s at 100 Pa, and then can't return to the gas within a second. A form that loses an H to a metal, or an acidic one to a bare metallic nitride's N or a metal's adsorbed O (whose hop to the metal is assumed), stays instead unless it's over 0.2 eV uphill in free energy, with that H adsorbed or gone as H₂ at 0.1 Pa, and always where we lack the H's energy. The layer is then taken to be complete, unless heat removes one of its molecules, or takes one over the top of a scission on a metal (other than a β hydrogen's), within a second, which may only thin it, and the precursor then has no rate. Nor has it where a form that wouldn't last crosses such a top, or loses one of two fragments other than H, sooner than it returns to the gas. Otherwise, where no form stays the surface is taken to be clean, though a few molecules may still break there, and where only another form does, whose layer wasn't calculated, the precursor has no rate. A layer is full by our own cut-off on what a further molecule gains, and a missing molecule's site is as it was before the inhibitor came. Further bonds, cross-links and reactions of a molecule's leftover ligands are left out, and only a few sorts of loss were searched. A form that has given off a by-product is assumed not to return, though on a hydroxylated oxide it might, by taking a neighbouring OH's proton.", "the_inhibitor's_fate": {"TiN(100)": {"note": "These leave out a possible way of decomposing, which wasn't searched.", "r²SCAN+rVV10": ["stays", "thins or decomposes", "thins or decomposes"], "rev-vdW-DF2": ["thins or decomposes", "thins or decomposes", "thins or decomposes"], "optB88-vdW": ["thins or decomposes", "thins or decomposes", "thins or decomposes"]}, "Al₂O₃": {"r²SCAN+rVV10": ["thins or decomposes", "thins or decomposes", "thins or decomposes"], "rev-vdW-DF2": ["thins or decomposes", "thins or decomposes", "thins or decomposes"], "optB88-vdW": ["thins or decomposes", "thins or decomposes", "thins or decomposes"], "HSE06-D3(BJ)": ["thins or decomposes", "thins or decomposes", "thins or decomposes"], "ωB97M-V": ["thins or decomposes", "thins or decomposes", "thins or decomposes"]}}, "log10_of_the_precursor's_uptake_on_TiN(100)_over_that_on_Al₂O₃": {"without the inhibitor": {"r²SCAN+rVV10": [0.0, 0.0, 0.0], "rev-vdW-DF2": [0.0, 0.0, 0.0], "optB88-vdW": [0.0, 0.0, 0.0], "spread": [0.0, 0.0, 0.0]}}, "at_400_C": {"the inhibitor": "By r²SCAN+rVV10, on TiN(100) the inhibitor thins or decomposes, and on Al₂O₃ it thins or decomposes. On TiN(100) the layer's form lasts only if the H that it loses is carried off. On TiN(100) heat breaks up a better-held molecule of the layer in very roughly 10^-3 s (C₂H₅S₂* → C₂H₄ + HS* + S*, +0.3 eV), though its fragments may rejoin. What that leaves can differ from the calculated gap. On Al₂O₃ heat removes a better-held molecule of the layer in about 10^-10 s (C₂H₅S₂* + H* → ethanedithiol, +1.2 eV). What that leaves can differ from the calculated gap.", "without the inhibitor": "By r²SCAN+rVV10, on TiN(100) the precursor binds by 6.6 eV and stays, and is assumed to be taken up at every collision, which is an upper limit, as any barrier on its way in is left out. On Al₂O₃ the precursor is taken up by reacting (O–H* + MoCl₅ → O–MoCl₄* + HCl), at about 10^4 s⁻¹. On Al₂O₃ part of that reaction's way has no calculated top, so the rate may be too high. Its calculated uptake is within tenfold on the two by all 3 methods. It's over 1 s⁻¹ on both by all 3 methods."}}, "run_times": {"about": "Measured hours of all the calculations that this pair draws on, most of which other records share. A card is a GPU.", "programs": ["dft", "dft", "PET-MAD-S 1.6.0", "simple-dftd3 1.7"], "r²SCAN+rVV10": {"core_hours": 1197.44}, "rev-vdW-DF2": {"core_hours": 160.98}, "optB88-vdW": {"core_hours": 159.41}, "HSE06-D3(BJ)": {"core_hours": 73.03, "card_hours": 0.08}, "ωB97M-V": {"core_hours": 93.15, "card_hours": 0.03}, "searches, and other runs": {"core_hours": 597.56, "card_hours": 0.3}}}